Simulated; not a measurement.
{"material": "amorphous Fe₆₆Nb₂₀B₁₄", "nominal_atomic_percent": {"B": 14.0, "Fe": 66.0, "Nb": 20.0}, "how_its_cells_were_made": "The learned potential PET-OMat-S 1.0 cooled 4 melts of about 100 atoms (starting temperature 3000 to 3300 K) at 82 to 91 K/ps, with its pressure corrected to DFT's, to 45% of their starting temperature, and then to 300 K in a few ps. VASP, in r²SCAN at one k-point, with collinear spin from a ferromagnetic start, then relaxed each glass's atoms and volume at 0 K. So fast a quench leaves more disorder than a real glass has, and the composition may really crystallise or unmix.", "cell": "Number 2 of 4. One cell's values scatter about the glass's.", "atoms_in_the_cell": {"B": 14, "Fe": 66, "Nb": 20}, "structure": {"method": "A learned potential's quench, relaxed in r²SCAN by VASP.", "cubic_cell_side_angstrom": 10.686, "positions_angstrom": {"B": [[0.27, 8.82, 3.84], [4.3, 6.34, 9.28], [4.47, 8.15, 9.23], [6.84, 10.51, 3.9], [3.4, 0.77, 7.67], [1.82, 2.28, 4.96], [0.37, 10.2, 7.26], [9.35, 6.21, 7.07], [1.89, 8.05, 3.53], [9.71, 5.94, 10.53], [6.34, 3.28, 7.12], [7.68, 7.63, 4.75], [2.71, 6.3, 6.26], [0.91, 2.66, 6.42]], "Fe": [[7.78, 7.5, 6.87], [10.48, 0.04, 2.87], [2.77, 7.83, 10.64], [5.78, 0.93, 10.1], [10.33, 10.14, 5.32], [5.03, 2.24, 8.24], [3.59, 8.99, 2.11], [2.82, 6.65, 2.17], [6.51, 9.03, 9.95], [8.12, 3.02, 5.96], [3.25, 5.16, 0.19], [8.27, 0.98, 2.85], [7.49, 8.24, 1.28], [0.48, 8.29, 10.11], [5.78, 4.03, 4.9], [8.49, 5.48, 8.88], [10.53, 8.2, 7.64], [9.63, 7.44, 1.36], [1.76, 4.46, 7.26], [10.47, 1.71, 4.69], [1.72, 0.66, 6.28], [7.31, 5.05, 6.96], [0.94, 8.64, 1.81], [2.33, 6.71, 8.34], [8.3, 0.69, 5.15], [6.21, 6.99, 8.48], [4.2, 7.73, 7.13], [0.53, 6.14, 6.18], [4.78, 10.35, 3.79], [6.23, 8.35, 3.38], [8.6, 9.16, 3.5], [6.09, 6.52, 5.4], [9.72, 5.05, 1.93], [3.27, 2.52, 6.62], [3.1, 4.15, 4.94], [8.03, 0.26, 9.48], [9.9, 1.48, 7.26], [1.46, 4.54, 2.12], [4.8, 2.86, 0.35], [0.97, 6.31, 0.6], [8.08, 3.06, 8.56], [9.99, 4.05, 7.05], [9.63, 7.82, 5.3], [0.08, 6.14, 8.66], [5.91, 2.02, 2.84], [0.05, 6.74, 3.38], [5.12, 6.01, 3.11], [3.76, 1.82, 4.25], [2.28, 2.69, 0.54], [3.84, 0.99, 1.74], [1.37, 1.73, 8.47], [3.81, 10.2, 5.98], [8.77, 5.57, 5.04], [1.78, 2.16, 2.88], [7.68, 6.38, 2.98], [6.4, 4.37, 1.68], [6.24, 9.19, 5.63], [4.2, 9.76, 10.59], [3.2, 3.64, 9.07], [3.46, 1.17, 9.7], [10.43, 10.32, 9.17], [7.16, 1.21, 7.54], [2.07, 6.07, 4.29], [7.67, 6.02, 0.49], [8.79, 3.97, 0.05], [9.91, 1.86, 9.85]], "Nb": [[5.84, 1.4, 5.55], [1.65, 8.45, 5.9], [5.95, 4.6, 9.59], [4.49, 5.04, 7.15], [2.36, 9.55, 8.48], [8.72, 7.92, 9.51], [5.24, 7.2, 0.65], [5.35, 10.05, 8.02], [10.3, 2.39, 1.76], [9.26, 10.13, 0.8], [8.1, 3.4, 3.5], [3.9, 3.8, 2.55], [8.56, 9.83, 7.21], [0.32, 4.12, 4.44], [1.56, 0.06, 0.5], [0.6, 4.13, 9.93], [6.2, 10.26, 1.6], [7.52, 2.11, 0.63], [3.98, 7.85, 4.58], [2.11, 10.43, 3.81]]}}, "density": {"method": "The volume that VASP's r²SCAN gave after the learned potential's quench.", "known_error": "Against 31 measured amorphous metals it was 3% high on average, and its root-mean-square error in a change was 9%.", "g_per_cm3": 7.75}}